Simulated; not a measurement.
{"series": "Ions by the loss of NCO from Si(NCO)X3, in the gas", "what_changes": "the ligand X", "about": "These values are gathered from the members' own records, and the series may have further members that aren't given here. A pair of members is compared in the methods that have both. The methods disagree on it if two put it in opposite orders, each by more than any stated margin, and it's otherwise too close to tell if one is within that margin. Signs are counted likewise. A percentage is null where the mean size is within the margin. Agreement between methods doesn't show that they're right.", "quantities": [{"quantity": "the threshold at 0 K of dissociative attachment, with the electron on what is lost, in eV", "methods_and_checks": ["A threshold is the least energy that an electron has to bring for the parts at rest, with no barrier or resonance calculated, and a negative one means that the step gives out energy. Single points in PySCF, in a triple-zeta basis with diffuse functions (quadruple zeta for CCSD(T)), on ωB97X-D3(BJ) structures, with a shared spin–orbit shift and, unless the value is vertical, zero-point energy. A member may never have been made. Each ion has the lowest form that any start reached. Other isomers weren't searched for, and may lie lower. Thresholds of attachment aren't checked against measurements."], "members": [{"member": "e⁻ + SiH3(NCO) → SiH3 + NCO⁻ (X = H)", "ωB97M-V": 1.5, "PBE0-D3(BJ)": 1.44, "r²SCAN-D4": 1.39, "B2GP-PLYP-D3(BJ)": 1.46, "CCSD(T)": 1.38}, {"member": "e⁻ + SiMe3(NCO) → SiMe3 + NCO⁻ (X = Me)", "ωB97M-V": 1.94, "PBE0-D3(BJ)": 1.83, "r²SCAN-D4": 1.79, "B2GP-PLYP-D3(BJ)": 1.86, "CCSD(T)": 1.81}, {"member": "e⁻ + SiF3(NCO) → SiF3 + NCO⁻ (X = F)", "ωB97M-V": 2.04, "PBE0-D3(BJ)": 1.94, "r²SCAN-D4": 1.92, "B2GP-PLYP-D3(BJ)": 1.96, "CCSD(T)": 1.95}, {"member": "e⁻ + SiCl3(NCO) → SiCl3 + NCO⁻ (X = Cl)", "ωB97M-V": 1.63, "PBE0-D3(BJ)": 1.53, "r²SCAN-D4": 1.48, "B2GP-PLYP-D3(BJ)": 1.56, "CCSD(T)": 1.55}], "agreement": {"margin": 0.05, "all methods": {"on_each_member's_sign": {"agree": 4, "disagree": 0}, "on_each_pair's_order": {"agree": 6, "disagree": 0}}, "PBE0-D3(BJ) against ωB97M-V": {"on_each_member's_sign": {"agree": 4, "disagree": 0}, "on_each_pair's_order": {"agree": 6, "disagree": 0}, "mean_difference": -0.0925, "mean_absolute_difference_as_percent_of_the_mean_size": 5.2, "mean_absolute_difference_in_changes_between_members_as_percent_of_their_mean_size": 7.8}, "r²SCAN-D4 against ωB97M-V": {"on_each_member's_sign": {"agree": 4, "disagree": 0}, "on_each_pair's_order": {"agree": 6, "disagree": 0}, "mean_difference": -0.133, "mean_absolute_difference_as_percent_of_the_mean_size": 7.5, "mean_absolute_difference_in_changes_between_members_as_percent_of_their_mean_size": 7.8}, "B2GP-PLYP-D3(BJ) against ωB97M-V": {"on_each_member's_sign": {"agree": 4, "disagree": 0}, "on_each_pair's_order": {"agree": 6, "disagree": 0}, "mean_difference": -0.0675, "mean_absolute_difference_as_percent_of_the_mean_size": 3.8, "mean_absolute_difference_in_changes_between_members_as_percent_of_their_mean_size": 6.7}, "CCSD(T) against ωB97M-V": {"on_each_member's_sign": {"agree": 4, "disagree": 0}, "on_each_pair's_order": {"agree": 6, "disagree": 0}, "mean_difference": -0.105, "mean_absolute_difference_as_percent_of_the_mean_size": 5.9, "mean_absolute_difference_in_changes_between_members_as_percent_of_their_mean_size": 9.3}}}, {"quantity": "the threshold at 0 K of dissociative ionisation, in eV", "methods_and_checks": ["A threshold is the least energy that an electron has to bring for the parts at rest, with no barrier or resonance calculated, and a negative one means that the step gives out energy. Single points in PySCF, in a triple-zeta basis with diffuse functions (quadruple zeta for CCSD(T)), on ωB97X-D3(BJ) structures, with a shared spin–orbit shift and, unless the value is vertical, zero-point energy. A member may never have been made. Each ion has the lowest form that any start reached. Other isomers weren't searched for, and may lie lower. The check that follows covers only the members that are marked as within it. On 16 measured thresholds of dissociative ionisation (of halomethanes, three hydrides and three carbonyls), ωB97M-V is off by a mean of 0.25 eV (2.1%), which passes the limit of 3% that was set beforehand, as do its trends."], "members": [{"member": "e⁻ + SiH3(NCO) → SiH3⁺ + NCO + 2 e⁻ (X = H)", "ωB97M-V": 12.96, "PBE0-D3(BJ)": 13.07, "r²SCAN-D4": 13.08, "B2GP-PLYP-D3(BJ)": 13.08, "CCSD(T)": 13.05}, {"member": "e⁻ + SiMe3(NCO) → SiMe3⁺ + NCO + 2 e⁻ (X = Me)", "ωB97M-V": 11.47, "PBE0-D3(BJ)": 11.48, "r²SCAN-D4": 11.44, "B2GP-PLYP-D3(BJ)": 11.62, "CCSD(T)": 11.65}, {"member": "e⁻ + SiF3(NCO) → SiF3⁺ + NCO + 2 e⁻ (X = F)", "ωB97M-V": 14.52, "PBE0-D3(BJ)": 14.6, "r²SCAN-D4": 14.52, "B2GP-PLYP-D3(BJ)": 14.66, "CCSD(T)": 14.61}, {"member": "e⁻ + SiCl3(NCO) → SiCl3⁺ + NCO + 2 e⁻ (X = Cl)", "ωB97M-V": 12.86, "PBE0-D3(BJ)": 12.89, "r²SCAN-D4": 12.81, "B2GP-PLYP-D3(BJ)": 12.99, "CCSD(T)": 12.96}], "agreement": {"margin": 0.05, "all methods": {"on_each_member's_sign": {"agree": 4, "disagree": 0}, "on_each_pair's_order": {"agree": 6, "disagree": 0}}, "PBE0-D3(BJ) against ωB97M-V": {"on_each_member's_sign": {"agree": 4, "disagree": 0}, "on_each_pair's_order": {"agree": 6, "disagree": 0}, "mean_difference": 0.0575, "mean_absolute_difference_as_percent_of_the_mean_size": 0.4, "mean_absolute_difference_in_changes_between_members_as_percent_of_their_mean_size": 3.8}, "r²SCAN-D4 against ωB97M-V": {"on_each_member's_sign": {"agree": 4, "disagree": 0}, "on_each_pair's_order": {"agree": 6, "disagree": 0}, "mean_difference": 0.01, "mean_absolute_difference_as_percent_of_the_mean_size": 0.4, "mean_absolute_difference_in_changes_between_members_as_percent_of_their_mean_size": 5.8}, "B2GP-PLYP-D3(BJ) against ωB97M-V": {"on_each_member's_sign": {"agree": 4, "disagree": 0}, "on_each_pair's_order": {"agree": 6, "disagree": 0}, "mean_difference": 0.135, "mean_absolute_difference_as_percent_of_the_mean_size": 1.0, "mean_absolute_difference_in_changes_between_members_as_percent_of_their_mean_size": 1.1}, "CCSD(T) against ωB97M-V": {"on_each_member's_sign": {"agree": 4, "disagree": 0}, "on_each_pair's_order": {"agree": 6, "disagree": 0}, "mean_difference": 0.115, "mean_absolute_difference_as_percent_of_the_mean_size": 0.9, "mean_absolute_difference_in_changes_between_members_as_percent_of_their_mean_size": 3.0}}}, {"quantity": "the threshold at 0 K of dissociative attachment, with the electron on what remains, in eV", "methods_and_checks": ["A threshold is the least energy that an electron has to bring for the parts at rest, with no barrier or resonance calculated, and a negative one means that the step gives out energy. Single points in PySCF, in a triple-zeta basis with diffuse functions (quadruple zeta for CCSD(T)), on ωB97X-D3(BJ) structures, with a shared spin–orbit shift and, unless the value is vertical, zero-point energy. A member may never have been made. Each ion has the lowest form that any start reached. Other isomers weren't searched for, and may lie lower. Thresholds of attachment aren't checked against measurements."], "members": [{"member": "e⁻ + SiH3(NCO) → SiH3⁻ + NCO (X = H)", "ωB97M-V": 3.54, "PBE0-D3(BJ)": 3.54, "r²SCAN-D4": 3.47, "B2GP-PLYP-D3(BJ)": 3.82, "CCSD(T)": 3.59}, {"member": "e⁻ + SiMe3(NCO) → SiMe3⁻ + NCO (X = Me)", "ωB97M-V": 4.5, "PBE0-D3(BJ)": 4.52, "r²SCAN-D4": 4.46, "B2GP-PLYP-D3(BJ)": 4.69, "CCSD(T)": 4.47}, {"member": "e⁻ + SiF3(NCO) → SiF3⁻ + NCO (X = F)", "ωB97M-V": 2.98, "PBE0-D3(BJ)": 3.07, "r²SCAN-D4": 3.12, "B2GP-PLYP-D3(BJ)": 3.24, "CCSD(T)": 3.15}, {"member": "e⁻ + SiCl3(NCO) → SiCl3⁻ + NCO (X = Cl)", "ωB97M-V": 2.08, "PBE0-D3(BJ)": 2.15, "r²SCAN-D4": 2.14, "B2GP-PLYP-D3(BJ)": 2.31, "CCSD(T)": 2.22}], "agreement": {"margin": 0.05, "all methods": {"on_each_member's_sign": {"agree": 4, "disagree": 0}, "on_each_pair's_order": {"agree": 6, "disagree": 0}}, "PBE0-D3(BJ) against ωB97M-V": {"on_each_member's_sign": {"agree": 4, "disagree": 0}, "on_each_pair's_order": {"agree": 6, "disagree": 0}, "mean_difference": 0.045, "mean_absolute_difference_as_percent_of_the_mean_size": 1.4, "mean_absolute_difference_in_changes_between_members_as_percent_of_their_mean_size": 4.1}, "r²SCAN-D4 against ωB97M-V": {"on_each_member's_sign": {"agree": 4, "disagree": 0}, "on_each_pair's_order": {"agree": 6, "disagree": 0}, "mean_difference": 0.0225, "mean_absolute_difference_as_percent_of_the_mean_size": 2.4, "mean_absolute_difference_in_changes_between_members_as_percent_of_their_mean_size": 9.3}, "B2GP-PLYP-D3(BJ) against ωB97M-V": {"on_each_member's_sign": {"agree": 4, "disagree": 0}, "on_each_pair's_order": {"agree": 6, "disagree": 0}, "mean_difference": 0.24, "mean_absolute_difference_as_percent_of_the_mean_size": 7.3, "mean_absolute_difference_in_changes_between_members_as_percent_of_their_mean_size": 3.8}, "CCSD(T) against ωB97M-V": {"on_each_member's_sign": {"agree": 4, "disagree": 0}, "on_each_pair's_order": {"agree": 6, "disagree": 0}, "mean_difference": 0.0825, "mean_absolute_difference_as_percent_of_the_mean_size": 3.0, "mean_absolute_difference_in_changes_between_members_as_percent_of_their_mean_size": 8.8}}}]}